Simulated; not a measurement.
{"subject": "A step of wet etching: the Si–Si bond of SiH₂(SiH₃)–SiH₃, attacked in water by HCl, with 3 further water molecules", "context": "The cluster is a free molecule that stands for one site of silicon, with no lattice to hold it. The etchant is met in hydrochloric acid and the SC-2 clean. Clusters and etchants are crossed systematically, so this needn't be a workable etch, and one step's rate isn't a film's etch rate.", "cluster_smiles": "[SiH3][SiH2:1][SiH3:2]", "etchant_smiles": "[ClH:3]", "numbered_atoms": "1 is the centre, 2 leaves it, and 3 or an atom like it attacks. Protons on N, O, S and halogens are free to move, so the names are of the starting forms.", "total_charge": 0, "method": {"search": "A learned potential (OrbMol-v2), with a correction for the solvent that we fitted to DFT, searched at random for the complexes, intermediates and saddles, with protons passing directly or by way of the other molecules. It kept only paths on which the named etchant breaks the named bond, though a water may bind the centre too, and which leave the cluster's other bonds whole. So an attack by another of the molecules, on another bond or on a capping group may be faster. Most of that search ran on a quicker network that we taught to copy the potential, which then refined the lowest. All structures are closed shells, so no path by way of radicals, or of the solid's own electrons and holes, was searched.", "structures_and_vibrations": "B3LYP-D4 in PySCF, in a C-PCM continuum of water with SMD's radii (but at least 2 Å for metals), then converged the lowest candidates, followed each saddle downhill to both its ends by relaxations in short steps, and gave the vibrations, by differences of its forces. Its basis is def2-SVP on H to F, and def2-TZVP on heavier atoms without the main groups' f functions, with diffuse functions on N, chalcogens and halogens. Every structure, vibration and energy here is from DFT or beyond. ", "energies": "Final energies are single points by PySCF, in the def2-TZVPD basis with density fitting, in SMD's continuum of water at 25 °C, with SMD18's radii for Br and I and at least 2 Å for each metal. Elements past Kr have def2's scalar-relativistic core potentials, and there is no other relativity, no spin–orbit coupling and no counterpoise correction. The second continuum is C-PCM, with 1.2 times the van der Waals radii (1.32 Å for H, and at least 2.4 Å for metals) and no surface tensions. The values in a vacuum are on the same structures. There most ions with two or more negative charges don't bind their last electrons, which only the basis holds in. CCSD(T) is a composite estimate of its basis limit in a vacuum, with ωB97M-V's solvation energy added: Hartree–Fock in quadruple zeta, MP2's correlation extrapolated from triple and quadruple zeta (both by PySCF), and Psi4's DLPNO-CCSD(T) less its local MP2 in triple zeta, with its normal cut-offs, but for a tight one on pairs and looser ones on triples. The bases are jun-cc-pV(n+d)Z for H, B to F and Al to Cl, cc-pwCVnZ for the d block, and aug-cc-pwCVnZ less its highest diffuse shell for the heavier p block, with core potentials from Cu on. The d block's outer cores and the heavier p block's d shells are correlated, and other cores are frozen. On 14 small reactions of ours, the local approximation was 0.014 eV (0.6% of their mean size) from canonical CCSD(T) on average, and at most 0.04 eV (3%), and bound every complex a little too weakly.", "charges_and_bond_orders": "Charges, Wiberg's bond orders (both in intrinsic atomic orbitals) and frontier levels are ωB97M-V's in SMD. Atoms are numbered by their lines in that point's own structure, and angles are in degrees.", "free_energies": "A free energy adds to each method's energy the zero-point and thermal terms of a rigid rotor and harmonic oscillator, with Grimme's free-rotor entropy for soft modes, at 1 mol/L. Each state is the lowest arrangement that was found for it, with no symmetry number or entropy of conformers, so values are for one bond. Changes of conformer and of hydrogen bonds, the moves of protons away from an intermediate's centre or within the reactants' and products' complexes, and a metal's uptake of water are all taken to be fast.", "barriers_and_rates": "The barrier is the largest rise in free energy along the path, from the separate reactants, their complex, or any intermediate that is reached before that rise's top. B3LYP-D4, with estimated thermal terms, judges which minima off the path are so reached. But where such a minimum seemed deep enough to raise the barrier, and its way in lay within about 30 kJ/mol of that top, ωB97M-V at 25 °C settles it for all methods. Every method's barrier is along the path that is lowest by ωB97M-V, which needn't be its own lowest. Rates are Eyring's, with no tunnelling or recrossing. The continuum is that of pure water at 25 °C at every temperature, which is a rough stand-in for a hot or concentrated bath, and its own entropy is counted in the energy. Bringing molecules together costs a gas's entropy here, so a barrier from the separate reactants probably grows too fast with temperature, by roughly 15 kJ/mol in 100 K, and these rates give no reliable activation energy."}, "known_errors": "These calculations missed their check against measurements, in every method. On 31 measured rates of molecules in water, ωB97M-V's barriers are 13 kJ/mol (17%) off on average, which is over a hundredfold in rate. It orders 49 of 53 clearly different pairs of molecules' rates rightly, but its differences are about as far off as the measured ones are large. Against 19 etch rates of Si, Ge and their compounds, each taken as one site's barrier, it's 27 kJ/mol (30%) off, and orders only 16 of 21 clear pairs rightly, so it doesn't predict selectivities. Its 22 activation energies are 30 kJ/mol (51%) too low on average. No molecule tested an oxidation, fluoride's attack on Si, or any bond of Si or Ge but Si–O, and nothing tested HfO₂, ZrO₂, a low-k film or any III–V compound but AlN. For Si–Si and Si–H bonds, ωB97M-V's barriers are 4 kJ/mol (5%) off on average against five etch rates of silicon, in baths with no oxidant. In our own tests, three new searches in place of the one, with an earlier and less thorough way of following them up, moved 102 barriers by 4 kJ/mol (6%) on average, 13 of them by over 10, and by at most 26. Converging and vibrating the structures again in a triple-zeta basis on every atom moved 21 smaller cases' barriers by 1.2 kJ/mol (1.4%) on average, and by at most 4. The forces leave out the grid's response. Adding it, on a finer grid, moved 34 structures' free energies by 0.3 kJ/mol on average (0.4% of a typical barrier), and by at most 3.", "separate_reactants": {"about": "The zero of every level is the cluster alone at 1 mol/L, and the etchant together with its waters at 1 mol/L, each in the continuum. That leaves out the coming together of Cl⁻ and H₃O⁺ from a dilute bath, whose free energy is +22 kJ/mol by ωB97M-V at 1 mol/L, from three waters round each.", "cluster": {"centre": "Si2", "centre's_charge": 0.2, "centre's_neighbours": [{"atoms": "Si2–Si3", "group": "SiH₃, which leaves", "length_ang": 2.348, "bond_order": 1.01, "charge": 0.4}, {"atoms": "Si2–Si1", "group": "SiH₃", "length_ang": 2.347, "bond_order": 1.01, "charge": 0.4, "angle_from_the_leaving_atom": 111}, {"atoms": "Si2–H7", "group": "H", "length_ang": 1.489, "bond_order": 0.96, "charge": -0.11, "angle_from_the_leaving_atom": 110}, {"atoms": "Si2–H8", "group": "H", "length_ang": 1.489, "bond_order": 0.96, "charge": -0.11, "angle_from_the_leaving_atom": 110}], "highest_filled_eV": -9.796, "lowest_empty_eV": 1.121}, "etchant_with_its_waters": {"molecules": "Cl⁻ + H₃O⁺ + 2 H₂O", "highest_filled_eV": -9.665}}, "mechanism": "direct: no adduct of the new group was found to lie on the path", "lowest_path_found": [{"point": "the reactants' complex", "molecules": "Si₃H₈ + Cl⁻ + H₃O⁺ + 2 H₂O", "free_energy_at_25_C_kJ_per_mol": {"ωB97M-V": 28.9, "PBE0-D3(BJ)": 28.2, "r²SCAN-D4": 29.5, "LC-ωPBE-D3(BJ)": 27.5, "CCSD(T)": 31.6, "ωB97M-V in C-PCM": 35.7}, "energy_without_thermal_terms_by_ωB97M-V_kJ_per_mol": -19.9, "centre": "Si2", "centre's_charge": 0.2, "centre's_neighbours": [{"atoms": "Si2–Si3", "group": "SiH₃, which leaves", "length_ang": 2.348, "bond_order": 1.01, "charge": 0.39}, {"atoms": "Si2–Si1", "group": "SiH₃", "length_ang": 2.347, "bond_order": 1.01, "charge": 0.4, "angle_from_the_leaving_atom": 110}, {"atoms": "Si2–H11", "group": "H", "length_ang": 1.49, "bond_order": 0.96, "charge": -0.11, "angle_from_the_leaving_atom": 109}, {"atoms": "Si2–H12", "group": "H", "length_ang": 1.484, "bond_order": 0.96, "charge": -0.11, "angle_from_the_leaving_atom": 110}]}, {"point": "saddle 1", "what": "Between the two ends of its descents, Si2–Cl4 forms, Si2–Si3 breaks and H22 moves from O7 to Si3.", "unstable_mode_per_cm": "235i", "that_mode_mostly_changes": ["Si3–H22", "O7–H22"], "free_energy_at_25_C_kJ_per_mol": {"ωB97M-V": 126.4, "PBE0-D3(BJ)": 130.8, "r²SCAN-D4": 133.0, "LC-ωPBE-D3(BJ)": 135.0, "CCSD(T)": 135.2, "ωB97M-V in C-PCM": 131.1}, "energy_without_thermal_terms_by_ωB97M-V_kJ_per_mol": 97.7, "centre": "Si2", "centre's_charge": 0.56, "centre's_neighbours": [{"atoms": "Si2–Si3", "group": "SiH₃, which leaves", "length_ang": 3.256, "bond_order": 0.15, "charge": -0.12}, {"atoms": "Si2–Si1", "group": "SiH₃", "length_ang": 2.345, "bond_order": 0.98, "charge": 0.39, "angle_from_the_leaving_atom": 82}, {"atoms": "Si2–Cl4", "group": "Cl", "length_ang": 2.156, "bond_order": 0.75, "charge": -0.43, "hydrogen_bonds_accepted": 0, "angle_from_the_leaving_atom": 165}, {"atoms": "Si2–H11", "group": "H", "length_ang": 1.478, "bond_order": 0.92, "charge": -0.13, "angle_from_the_leaving_atom": 64}, {"atoms": "Si2–H12", "group": "H", "length_ang": 1.475, "bond_order": 0.93, "charge": -0.13, "angle_from_the_leaving_atom": 86}], "other_changing_bonds": [{"atoms": "Si3–H22", "length_ang": 2.045, "bond_order": 0.33}, {"atoms": "O7–H22", "length_ang": 1.103, "bond_order": 0.54}], "other_imaginary_modes_counted_as_real_per_cm": ["4i"]}, {"point": "the products' complex", "molecules": "Si₂H₇OCl + SiH₄ + 2 H₂O", "free_energy_at_25_C_kJ_per_mol": {"ωB97M-V": -34.8, "PBE0-D3(BJ)": -8.1, "r²SCAN-D4": -11.0, "LC-ωPBE-D3(BJ)": -24.2, "CCSD(T)": -29.3, "ωB97M-V in C-PCM": -35.6}, "energy_without_thermal_terms_by_ωB97M-V_kJ_per_mol": -70.4, "centre": "Si2", "centre's_charge": 0.69, "centre's_neighbours": [{"atoms": "Si2–Si3", "group": "SiH₄, which leaves", "length_ang": 4.15, "bond_order": 0, "charge": 0.57}, {"atoms": "Si2–Si1", "group": "SiH₃", "length_ang": 2.341, "bond_order": 0.98, "charge": 0.36}, {"atoms": "Si2–Cl4", "group": "Cl", "length_ang": 2.373, "bond_order": 0.5, "charge": -0.61, "hydrogen_bonds_accepted": 0}, {"atoms": "Si2–O6", "group": "OH₂", "length_ang": 1.957, "bond_order": 0.37, "charge": -0.73, "hydrogen_bonds_accepted": 0}, {"atoms": "Si2–H11", "group": "H", "length_ang": 1.475, "bond_order": 0.92, "charge": -0.15}, {"atoms": "Si2–H12", "group": "H", "length_ang": 1.474, "bond_order": 0.93, "charge": -0.14}]}], "barrier": {"at_25_C_kJ_per_mol": {"ωB97M-V": 126.4, "PBE0-D3(BJ)": 130.8, "r²SCAN-D4": 133.0, "LC-ωPBE-D3(BJ)": 135.0, "CCSD(T)": 135.2, "ωB97M-V in C-PCM": 131.1}, "range_over_the_methods_kJ_per_mol": 8.8, "that_range_as_percent_of_ωB97M-V's_barrier": 7, "by_ωB97M-V_it_runs": "from the separate reactants to saddle 1", "its_parts_by_ωB97M-V_kJ_per_mol": {"energy_in_a_vacuum": 86.7, "the_continuum": 11.0, "zero_point_energy": -9.4, "thermal_enthalpy": 7.6, "minus_T_times_entropy": 30.5}, "the_same_rise_by_the_structures'_B3LYP-D4_kJ_per_mol": 140.8}, "rates": [{"celsius": 25, "barrier_by_ωB97M-V_kJ_per_mol": 126.4, "log10_of_the_rate_per_second_with_1_mol_per_L_of_etchant_with_its_parts_together": {"ωB97M-V": -9.4, "PBE0-D3(BJ)": -10.1, "r²SCAN-D4": -10.5, "LC-ωPBE-D3(BJ)": -10.9, "CCSD(T)": -10.9, "ωB97M-V in C-PCM": -10.2}}, {"celsius": 80, "barrier_by_ωB97M-V_kJ_per_mol": 133.2, "log10_of_the_rate_per_second_with_1_mol_per_L_of_etchant_with_its_parts_together": {"ωB97M-V": -6.8, "PBE0-D3(BJ)": -7.5, "r²SCAN-D4": -7.8, "LC-ωPBE-D3(BJ)": -8.1, "CCSD(T)": -8.1, "ωB97M-V in C-PCM": -7.5}}], "net_reaction": {"about": "That bond's reaction with the neutral reagent, between separate molecules in the continuum with no explicit water, each at 1 mol/L but for water, which is pure. Against eight measured equilibria, ωB97M-V's net reactions are 28 kJ/mol (109%) too favourable for the four in which HF replaces a borate's OH, and 6 (47%) off on average for the rest.", "smiles": "Cl + [SiH3][SiH2][SiH3] >> [SiH3][SiH2]Cl + [SiH4]", "free_energy_at_25_C_kJ_per_mol": {"ωB97M-V": -83.7, "PBE0-D3(BJ)": -67.8, "r²SCAN-D4": -74.9, "LC-ωPBE-D3(BJ)": -70.9, "CCSD(T)": -78.4, "ωB97M-V in C-PCM": -81.5}, "energy_without_thermal_terms_by_ωB97M-V_kJ_per_mol": -82.0}, "other_saddles_or_held_points": {"about": "These are the structures' own B3LYP-D4 energies, with no thermal terms, above the reactants' complex. None is on the paths above.", "list": [{"between": ["the reactants' complex", "an intermediate with the bond broken and a new group on the centre"], "is_a_saddle": false, "energy_kJ_per_mol": 136.2, "changing_bonds_ang": ["Si–Si 3.82"]}, {"between": ["the products' complex", "an intermediate with the bond broken and a new group on the centre"], "is_a_saddle": true, "energy_kJ_per_mol": 137.8, "changing_bonds_ang": ["Si–H 2.25", "O–H 1.18", "O–H 1.23", "O–H 1.03"]}]}, "starts_in_the_search": 9289, "series": ["Si–SiH₃, with H or SiH₃ on the centre, in which what changes is the number of SiH₃ groups on the centre", "Si(SiH₃)–SiH₃, with H or OH on the centre, in which what changes is the number of OH groups on the centre", "Si(SiH₃)–SiH₃, with H or F on the centre, in which what changes is the number of F groups on the centre", "MH₂ with two M′H₃ groups, one of which leaves, in which what changes is the elements M and M′", "SiH₂(SiH₃)–SiH₃ with each etchant"], "structures_ang": {"the separate cluster": ["Si 0.111 -1.782 0.814", "Si -0.860 0.305 0.353", "Si 0.521 1.559 -1.073", "H 0.327 -2.533 -0.451", "H 1.427 -1.596 1.481", "H -0.759 -2.597 1.703", "H -2.189 0.105 -0.289", "H -1.071 1.049 1.626", "H -0.070 2.893 -1.359", "H 0.709 0.839 -2.360", "H 1.854 1.757 -0.445"], "the reactants' complex": ["Si -1.459 -0.805 -2.313", "Si 0.738 -0.241 -1.712", "Si 0.916 2.075 -1.364", "Cl -1.528 -2.462 1.327", "O 1.299 -1.694 2.254", "O -1.554 0.596 1.556", "O 0.875 0.773 2.125", "H -2.433 -0.235 -1.348", "H -1.656 -2.275 -2.397", "H -1.749 -0.222 -3.653", "H 1.656 -0.627 -2.820", "H 1.163 -0.975 -0.494", "H 2.242 2.440 -0.798", "H -0.142 2.547 -0.432", "H 0.746 2.789 -2.657", "H 0.417 -2.041 1.942", "H 1.936 -1.971 1.575", "H -1.644 -0.388 1.421", "H -1.782 1.001 0.703", "H -0.155 0.780 1.881", "H 1.129 -0.250 2.204", "H 0.986 1.187 2.999"], "saddle 1": ["Si -1.403 1.728 0.164", "Si -2.281 -0.442 0.297", "Si 0.302 -0.878 2.231", "Cl -4.266 -0.238 -0.521", "O -0.338 0.069 -2.561", "O 3.385 0.378 -0.627", "O 1.197 -1.037 -0.758", "H 0.062 1.780 -0.045", "H -1.731 2.429 1.435", "H -2.077 2.455 -0.945", "H -2.560 -0.928 1.665", "H -1.685 -1.488 -0.553", "H 1.718 -0.842 2.773", "H -0.308 0.249 3.032", "H -0.243 -2.078 2.972", "H 2.052 -0.490 -0.708", "H 0.608 -0.614 -1.468", "H 0.165 0.617 -3.184", "H -0.792 -0.588 -3.113", "H 3.323 1.034 0.086", "H 4.159 -0.163 -0.401", "H 0.713 -0.953 0.229"], "the products' complex": ["Si 1.473 -0.206 -1.436", "Si -0.865 -0.080 -1.392", "Si -0.321 -3.004 1.502", "Cl -0.928 -1.803 -3.023", "O 0.038 0.876 2.331", "O -0.961 1.361 -0.071", "O 0.126 3.596 -0.983", "H 2.117 0.663 -0.411", "H 1.958 0.231 -2.773", "H 1.927 -1.601 -1.210", "H -1.641 -0.919 -0.461", "H -1.575 0.817 -2.322", "H 0.696 -1.930 1.387", "H 0.179 -4.053 2.426", "H -0.569 -3.598 0.167", "H -1.580 -2.435 2.041", "H 0.780 0.254 2.250", "H -0.598 0.424 2.908", "H -0.594 1.166 0.843", "H -0.563 2.233 -0.368", "H 1.087 3.596 -0.845", "H -0.185 4.412 -0.558"]}, "run_times": ["search by a learned potential (OrbMol-v2) plus a model of solvation, 3 runs (11 to 22 atoms): 46 to 1,550 s each on 16 vCPUs (AMD EPYC).", "convergence of saddles, with the descents to their ends, by B3LYP-D4 in C-PCM water, in PySCF, 3 runs (22 atoms): 328 to 602 s each on 8 vCPUs (AMD EPYC).", "relaxation of the lowest candidates by B3LYP-D4 in C-PCM water, in PySCF, 2 runs (22 atoms): 229 to 446 s each on 8 vCPUs (AMD EPYC, Intel Xeon).", "vibrations by B3LYP-D4 in C-PCM water, in PySCF, 3 runs (22 atoms): 389 to 407 s each on 16 vCPUs (AMD EPYC, Intel Xeon).", "def2-TZVPD single points in PySCF, in four functionals in SMD water, and in ωB97M-V also in C-PCM and a vacuum, 11 runs (2 to 22 atoms): 9 to 568 s each on 4 vCPUs (AMD EPYC, Intel Xeon).", "relaxation of the lowest candidates by B3LYP-D4 in C-PCM water, in PySCF, 5 runs (2 to 11 atoms): 15 to 324 s each on 4 vCPUs (AMD EPYC).", "vibrations by B3LYP-D4 in C-PCM water, in PySCF, 5 runs (2 to 11 atoms): 7 to 170 s each on 4 vCPUs (AMD EPYC).", "search by a learned potential (OrbMol-v2) plus a model of solvation, 3 runs (2 to 8 atoms): 9 to 22 s each on 4 vCPUs (AMD EPYC)."]}